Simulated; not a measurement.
{"series": "Films of melt-quenched TaN between two crystals of Cu(111)", "what_changes": "the film's thickness", "about": "These values are gathered from the members' own records, and the series may have further members that aren't given here. A pair of members is compared in the methods that have both. The methods disagree on it if two put it in opposite orders, each by more than any stated margin, and it's otherwise too close to tell if one is within that margin. Signs are counted likewise. A percentage is null where the mean size is within the margin. Agreement between methods doesn't show that they're right.", "quantities": [{"quantity": "the specific resistance at 300 K, in fΩ m²", "methods_and_checks": ["Landauer transmission at zero bias between perfect leads, by plane-wave DFT, with every method on one structure. The value is 1/G − (1/G₁ + 1/G₂)/2, where G₁ and G₂ are the ballistic conductances of the two leads alone. Each quenched film is another random sample. In our first ten, a film's three samples spanned a median 19% in resistance, and 5% (but up to 42%) in rigid work. So a difference of that size between members may be chance, however well the methods agree on it. This method missed its lab check. On sharp joins of 27 pairs of elemental metals, the main method differed from the resistances measured in cold, mostly sputtered multilayers by a factor of 1.8 on average, with 16 too high, and several off by over threefold. A magnet counted by a quarter of the sum of its two spins' resistances. Without the 4 pairs that mix most in those samples the mean factor was 1.6. Where two pairs' measurements differ by over 75%, it ordered them rightly 83% of the time. Through a layer of h-BN it was many orders of magnitude under the one measurement, whose transferred sheet may not have been in clean contact. We found no usable measurement for a conducting liner, a residue or a compound's join."], "members": [{"member": "about 5 Å of melt-quenched TaN", "note": "The film is disordered, apart from any layering: in its most ordered slice of 16 heavy atoms, the strongest Bragg peak off the normal has 0.69 of a lattice's amplitude, against 0.60 for random places. Of its 16 N atoms, the lower lead bonds to 2 and the upper to 4. So its formula is only what was put in, and its own metal has less N to itself than in bulk TaN. Other samples, in r²SCAN: 2.07 (0.13 J/m² higher) and 1.75 (0.18 J/m² higher).", "r²SCAN": 2.07, "PBEsol": 1.98, "LAK": 2.16}, {"member": "about 10 Å of melt-quenched TaN", "note": "The film is disordered, apart from any layering: in its most ordered slice of 16 heavy atoms, the strongest Bragg peak off the normal has 0.82 of a lattice's amplitude, against 0.69 for random places. Of its 32 N atoms, the lower lead bonds to 1 and the upper to 4. Other samples, in r²SCAN: 3.93 (0.14 J/m² higher) and 3.37 (0.22 J/m² higher).", "r²SCAN": 3.24, "PBEsol": 3.06, "LAK": 3.36}, {"member": "about 15 Å of melt-quenched TaN", "note": "The film is disordered, apart from any layering: in its most ordered slice of 16 heavy atoms, the strongest Bragg peak off the normal has 0.78 of a lattice's amplitude, against 0.72 for random places. Of its 48 N atoms, the lower lead bonds to none and the upper to 2. Other samples, in r²SCAN: 4.73 (0.40 J/m² higher) and 6.14 (0.57 J/m² higher).", "r²SCAN": 6.39, "PBEsol": 5.81, "LAK": 6.71}, {"member": "about 20 Å of melt-quenched TaN", "note": "The film is disordered, apart from any layering: in its most ordered slice of 16 heavy atoms, the strongest Bragg peak off the normal has 0.81 of a lattice's amplitude, against 0.73 for random places. Of its 65 N atoms, the lower lead bonds to 2 and the upper to 2. Other samples, in r²SCAN: 7.39 (0.56 J/m² higher) and 7.16 (0.73 J/m² higher).", "r²SCAN": 6.98, "PBEsol": 6.53, "LAK": 7.48}], "agreement": {"margin": 0.02, "all methods": {"on_each_member's_sign": {"agree": 4, "disagree": 0}, "on_each_pair's_order": {"agree": 6, "disagree": 0}}, "PBEsol against r²SCAN": {"on_each_member's_sign": {"agree": 4, "disagree": 0}, "on_each_pair's_order": {"agree": 6, "disagree": 0}, "mean_difference": -0.325, "mean_absolute_difference_as_percent_of_the_mean_size": 7.0, "mean_absolute_difference_in_changes_between_members_as_percent_of_their_mean_size": 9.7}, "LAK against r²SCAN": {"on_each_member's_sign": {"agree": 4, "disagree": 0}, "on_each_pair's_order": {"agree": 6, "disagree": 0}, "mean_difference": 0.258, "mean_absolute_difference_as_percent_of_the_mean_size": 5.5, "mean_absolute_difference_in_changes_between_members_as_percent_of_their_mean_size": 8.0}}}, {"quantity": "the least rigid work of separation that was found, in J/m²", "methods_and_checks": ["Plane-wave DFT, at 0 K, with the other methods as single points. Each quenched film is another random sample. In our first ten, a film's three samples spanned a median 19% in resistance, and 5% (but up to 42%) in rigid work. So a difference of that size between members may be chance, however well the methods agree on it. The stack is parted at the weakest rigid cut that was found, which may run through the film, along one of its faces or just inside a lead. The rigid work of separation leaves each half's atoms as they were. Works of adhesion missed our lab check, on 12 similar pairs, nearly all with Cu. Clean cells at 0 K differed from the measurements, most of which were made hot, by 99% of their size on average (10 too high)."], "members": [{"member": "about 5 Å of melt-quenched TaN", "note": "The film is disordered, apart from any layering: in its most ordered slice of 16 heavy atoms, the strongest Bragg peak off the normal has 0.69 of a lattice's amplitude, against 0.60 for random places. Of its 16 N atoms, the lower lead bonds to 2 and the upper to 4. So its formula is only what was put in, and its own metal has less N to itself than in bulk TaN. The cut parts the whole film cleanly from the upper lead. Other samples, in r²SCAN: 2.58 and 2.56.", "r²SCAN": 2.69, "PBEsol": 2.87, "RPBE": 1.98}, {"member": "about 10 Å of melt-quenched TaN", "note": "The film is disordered, apart from any layering: in its most ordered slice of 16 heavy atoms, the strongest Bragg peak off the normal has 0.82 of a lattice's amplitude, against 0.69 for random places. Of its 32 N atoms, the lower lead bonds to 1 and the upper to 4. The cut parts the whole film cleanly from the upper lead. Other samples, in r²SCAN: 1.84 and 2.69.", "r²SCAN": 2.69, "PBEsol": 2.88, "RPBE": 2.06}, {"member": "about 15 Å of melt-quenched TaN", "note": "The film is disordered, apart from any layering: in its most ordered slice of 16 heavy atoms, the strongest Bragg peak off the normal has 0.78 of a lattice's amplitude, against 0.72 for random places. Of its 48 N atoms, the lower lead bonds to none and the upper to 2. The cut leaves the film whole, and tears 14 Cu from the upper lead (whose planes have 14). Other samples, in r²SCAN: 2.41 and 2.70.", "r²SCAN": 2.88, "PBEsol": 3.02, "RPBE": 2.03}, {"member": "about 20 Å of melt-quenched TaN", "note": "The film is disordered, apart from any layering: in its most ordered slice of 16 heavy atoms, the strongest Bragg peak off the normal has 0.81 of a lattice's amplitude, against 0.73 for random places. Of its 65 N atoms, the lower lead bonds to 2 and the upper to 2. The cut parts the whole film cleanly from the lower lead. Other samples, in r²SCAN: 2.81 and 2.53.", "r²SCAN": 2.66, "PBEsol": 2.84, "RPBE": 2.05}], "agreement": {"margin": 0.05, "all methods": {"on_each_member's_sign": {"agree": 4, "disagree": 0}, "on_each_pair's_order": {"agree": 0, "disagree": 0, "too_close_to_tell": 6}}, "PBEsol against r²SCAN": {"on_each_member's_sign": {"agree": 4, "disagree": 0}, "on_each_pair's_order": {"agree": 3, "disagree": 0, "too_close_to_tell": 3}, "mean_difference": 0.172, "mean_absolute_difference_as_percent_of_the_mean_size": 6.3, "mean_absolute_difference_in_changes_between_members_as_percent_of_their_mean_size": 22.7}, "RPBE against r²SCAN": {"on_each_member's_sign": {"agree": 4, "disagree": 0}, "on_each_pair's_order": {"agree": 0, "disagree": 0, "too_close_to_tell": 6}, "mean_difference": -0.7, "mean_absolute_difference_as_percent_of_the_mean_size": 25.6, "mean_absolute_difference_in_changes_between_members_as_percent_of_their_mean_size": 121.2}}}]}